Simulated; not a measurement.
{"formula": "KNaS", "space_group": "Pnma", "property": "point defect", "of": {"defect": "Na on K's site"}, "method": {"name": "r²SCAN supercell at one k-point, searched from several starting structures in PBEsol, corrected for its size, and set against HSE06's band edges", "program": "VASP 6.6.1, with our DFT code for the band edges and the permittivity, and pydefect 0.10.1 for the correction"}, "notes": ["Charges from +2 to −2 were calculated, in a supercell of 48 atoms whose images lie 11.4 Å apart. There, at one mean-value k-point, away from Γ, VASP relaxed 17 defect structures with PBEsol, and then, with r²SCAN, the best at each charge that the defect held. A relaxation stops, often at its first step in the second functional, once it is predicted to gain under 4 meV more in the first or 8 meV in the second, and that gain is counted. One that runs out of steps may have up to 50 meV left. The size correction (after Kumagai and Oba) uses a static permittivity of 7.4 to 8.1 by axis.", "Aligned by the mean electrostatic potential, HSE06's valence-band top lies 0.43 eV below r²SCAN's, and its conduction-band bottom 0.04 eV below r²SCAN's, whose gap is 3.23 eV with the supercell's settings. Unless it is said below, a deep level stays put while those edges move, so its depth changes by that edge's shift.", "An electron that might trap itself beside it wasn't sought. Only the nearest neighbours are listed, so longer bonds may be left out. HSE06 often makes so wide a gap too narrow, by a few tenths of an eV or, in the widest, by over 2 eV, so levels may lie further from one edge or both than is given, and one just inside the true gap may be missed. The edges' error also passes into the formation energies of charged states, and of those with a shallow or localised carrier.", "The remaining notes are on the crystal's structure and ground state.", "The gap in r²SCAN is typically 20 to 30% too narrow, by our tests."], "caution": "Some of these results are doubtful; see the notes after them.", "values": {"host_band_gap_eV": 3.62, "stable_charges": [0], "transition_levels": [], "formation_energy_with_fermi_level_at_valence_band_top_eV": {"0": 0.2}, "formation_energy_with_fermi_level_in_mid_gap_eV": 0.2, "growth_for_these_energies": {"favours_the_defect": "most", "chemical_potentials_from_elements_at_0_K_eV": {"Na": 0.0, "K": -0.07}, "in_equilibrium_with": ["solid Na₂S from the Materials Project"]}, "opposite_growth": {"chemical_potentials_from_elements_at_0_K_eV": {"Na": -0.1, "K": 0.0}, "in_equilibrium_with": ["solid K₂S from the Materials Project"], "adds_to_formation_energy_eV": 0.16}}, "structure": {"cell": {"a": 7.783, "b": 4.632, "c": 8.297}, "sites": [["K", "4c", 0.0121, 0.25, 0.1845], ["Na", "4c", 0.146, 0.25, 0.5757], ["S", "4c", 0.282, 0.25, 0.8953]], "relaxed_in": "r²SCAN", "starting_structure": "a calculated one from the Materials Project"}, "ground_state": {"method": "r²SCAN", "program": "our DFT code", "energy_above_hull_meV_per_atom": 0, "magnetic_order": "none"}, "notes_on_the_results": {"notes": ["At a charge of 0, it has 5 S at 2.89 to 3.44 Å, 6 Na at 3.34 to 3.65 Å and 2 K at 3.81 Å, where K had 5 S at 3.19 to 3.32 Å, 6 Na at 3.29 to 3.64 Å and 2 K at 3.84 Å. At a charge of +1 the defect has the localised hole. 64% of its orbital is on one S, with 18% in all on two more S, up to 4.4 Å away. The first S's 4 bonds to Na, of 2.78 to 2.86 Å, lengthen by between 0.06 and 0.17 Å, and its 4 bonds to K, of 3.18 to 3.33 Å, lengthen by between 0.06 and 0.08 Å.", "At a charge of +2 it or the atoms near it can rearrange, but the best such structure that was found misses being stable by 0.79 eV where it comes nearest: it has 5 S at 2.70 to 3.50 Å, 4 Na at 2.95 to 3.40 Å and 2 K at 3.67 to 4.02 Å, where K had 5 S at 3.19 to 3.32 Å, 6 Na at 3.29 to 3.64 Å and 2 K at 3.84 Å (of which 2 Na are now 3.92 to 4.81 Å away), and lies 0.7 Å off the site, and 2 S atoms have moved 1.3 to 1.5 Å towards the defect's site, and two S have formed a bond of 2.16 Å.", "The following capture's numbers are only for information, and aren't settled, since the energy of one of its two charges isn't. At a charge of +1 the defect can capture an electron from the conduction-band bottom, which frees 3.23 eV. The atoms then move, by 2.4 amu^½ Å in mass-weighted distance, and give 0.57 eV to phonons, so the emission peaks at 2.67 eV. Of that relaxation, 0.31 eV is the correction for the cell's size, mostly for the ions' polarisation beyond it. The motion and its forces are only those within the cell. By the forces that set off that motion, the phonons' mean energy is 25 meV, and so the Huang–Rhys factor is 23. That makes the band 0.28 eV wide at half its height in the cold, and 0.42 eV at 300 K. The two states' parabolas cross 3.1 eV up, which is the classical barrier to capture without light. Any error in HSE06's gap passes into these energies.", "A hole traps itself beside it by 0.38 eV, and in the perfect crystal by 0.27 eV, so the defect hardly binds it, and the energy and levels at a charge of +1 aren't counted.", "These numbers aren't settled, and are only for information. With the Fermi level at the valence-band top, the formation energy came out at 0.60 eV at a charge of +2 and −0.18 eV at +1. A localised carrier's energy is from an orbital of the distorted cell without it, and moves with its band edge from r²SCAN to HSE06. Counted from the valence-band top, the runs put the level (+1/0) at 0.38 eV."], "on_the_method": {"known_error": "This sort of defect wasn't checked systematically, but donors' levels deeper than 0.1 eV were 0.4 eV from measured ones on average, and anion vacancies' 0.6 eV; formation energies were 0.5 eV off for Schottky and Frenkel pairs, nearly all in halides, and a like calculation of neutral oxygen vacancies was 0.8 eV off."}}, "run_times": {"this_property": ["Our DFT code, r²SCAN single point (12 atoms, 45 k-points): 6 s on 4 vCPUs (Intel Xeon Platinum 8488C).", "Our DFT code, HSE06 single point (12 atoms, 16 k-points): 25 s on 16 vCPUs (Intel Xeon).", "Our DFT code, r²SCAN single point with band energies (12 atoms, 72 k-points, bands at 4 k-points): 12 s on 4 vCPUs (Intel Xeon).", "Our DFT code, r²SCAN DFPT Γ-point phonons, permittivity and Born charges with their ground state (12 atoms, 45 k-points, further k-points of its own for the field's response): 42 s on 4 vCPUs (AMD EPYC 9R45).", "pydefect, finite-size charge corrections, 19 runs: 2 to 3 s each on 4 vCPUs, summing to 44 s.", "Its runs, timed or not, include those on the perfect crystal, and any on an element, but not those behind its hull of competing phases."]}}